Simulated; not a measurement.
{"formula": "Pb2HgS2I2", "space_group": "C2/m", "property": "effective masses", "method": {"name": "r²SCAN+rVV10 without spin–orbit coupling or phonons, as the bare bands' conductivity masses, averaged over each edge's carriers at 300 K", "program": "The DFT code and BoltzTraP2 26.3.1", "known_error": "Without spin–orbit coupling, masses in compounds of Tl, Pb, Bi, Po or At can be far off, and in our tests on two lead chalcogenides were about four times the measured ones or more."}, "notes": ["A carrier's mass is the harmonic mean over directions.", "The distance to the next band is the least at one k-point, among the states within 0.1 eV of the edge.", "Spin–orbit coupling on its heavy atoms can change the masses markedly.", "Coordinates of k are in the reciprocal axes of the conventional cell.", "The remaining notes are on the crystal's structure and ground state.", "Without spin–orbit coupling, the gap in r²SCAN+rVV10 of a halide of Tl or Pb is typically about 10% too narrow.", "With spin–orbit coupling a gap in r²SCAN+rVV10 is usually too narrow, so it needn't be nearer the real one than the gap without."], "structure": {"cell": {"a": 13.931, "b": 4.399, "c": 9.108, "beta": 126.75}, "sites": [["Pb", "4i", 0.1496, 0, 0.7348], ["Hg", "2a", 0, 0, 0], ["S", "4i", 0.1933, 0, 0.0771], ["I", "4i", 0.4298, 0, 0.6487]], "relaxed_in": "r²SCAN+rVV10", "starting_structure": "a calculated one, made by putting other elements into a structure from the Materials Project or the Crystallography Open Database and relaxing it with the learned potential PET-OMat"}, "values": {"electron_mass_mₑ": 0.4, "electron_masses_by_direction_mₑ": {"at 18° from the normal to the bc plane": 0.31, "along b": 0.41, "at 18° from c": 0.54}, "electron_density_of_states_mass_mₑ": 0.63, "effective_density_of_conduction_states_at_300_K_per_cm3": 1.2e+19, "conduction_bottom_at": "near k = (0, 0.28, 0)", "distance_to_the_next_conduction_band_eV": 0.78, "hole_mass_mₑ": 2.3, "hole_masses_by_direction_mₑ": {"along b": 1.4, "at 8° from the normal to the ab plane": 2.3, "at 8° from a": 6.2}, "hole_density_of_states_mass_mₑ": 5.3, "effective_density_of_valence_states_at_300_K_per_cm3": 3e+20, "valence_top_at": "zone-boundary point k = (1, 0, 0)", "distance_to_the_next_valence_band_eV": 0.07}, "ground_state": {"method": "r²SCAN+rVV10", "program": "dft", "energy_above_hull_meV_per_atom": 0, "magnetic_order": "none"}, "run_times": {"this_property": ["r²SCAN+rVV10 single point with band energies, 3 runs (7 atoms, 48 k-points): from 4 s (bands at 1 k-point) to 26 s (bands at 72 k-points) on 4 vCPUs, summing to 35 s.", "r²SCAN+rVV10 single point with band energies, 4 runs (7 atoms, 48 k-points): from 10 s to 17 s (both of those: bands at 320 k-points) on 16 vCPUs (Intel Xeon), summing to 52 s.", "BoltzTraP2, band interpolation and Boltzmann transport (7 atoms, 6 bands, 599 irreducible k-points): 32 s on 4 vCPUs (AMD EPYC).", "Together these used 18 vCPU-minutes."]}}